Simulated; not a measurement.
{"title": "A matched pair for the selective deposition of Mo: MoO₂Cl₂, with Hacac as the inhibitor, on Mo(110) and on Ta₂O₅", "precursor": "MoO₂Cl₂ [dichlorodioxomolybdenum]", "inhibitor": "Hacac [acetylacetone (enol)]", "co-reactant": "H₂ [hydrogen]", "series": ["Selective deposition: MoO₂Cl₂ [dichlorodioxomolybdenum], after each inhibitor, on two surfaces. The first is bare Mo(110), and the second is amorphous Ta₂O₅ with 4.7 OH per nm²", "Selective deposition: MoO₂Cl₂ [dichlorodioxomolybdenum], after Hacac [acetylacetone (enol)], on two surfaces. The first is bare Mo(110), and the second is each member in turn"], "method": "Plane-wave PAW DFT, on periodic slabs. Learned potentials quenched any glass and proposed the poses and paths, and r²SCAN+rVV10 refined the lowest, so it gives the structures, bond lengths and charges. The other functionals' energies are single points on those structures, with hybrids only where the slab has a gap. A lower pose or path may exist, and only a few sorts of first reaction were searched. On a layer those were up to three sorts at what is left of the surface, and one attack on the inhibitor.", "known_errors": "Such calculations failed our test of whether they predict a measured selectivity. A kinetic rule, which we fixed beforehand, turned their energies into a call of growth on one surface, on the other, or with no selectivity. It was right for 22 of 50 published cases (44%), where always saying “no selectivity” is right for 25. Of the 25 selective cases it got 6 and had 3 backwards, and it called 9 of the other 25 selective. Where all the functionals agreed it was right for 19 of 38. On 24 further cases it got 11, as does that same guess. This tests the slabs, the energies and that rule together, and says nothing of any one energy's accuracy. The simpler comparisons of rates that are given here weren't tested themselves, and neither they nor the methods' agreement should be read as a forecast of whether or where a film grows. Each surface is one small, ideal patch, which is taken to stay as it is. A rate is that of the most reactive site that was found, however scarce, so a face with few such sites can seem as reactive as one with many. Steps, grain boundaries, dirt, later reactions, the precursor's decomposition in the gas and the growth of nuclei are left out, so a ratio of first steps' rates isn't a film's selectivity. This method's transition states missed our check against measurements: r²SCAN+rVV10 put 18 of 19, mostly of small molecules on silicon and metals, lower against the gas than experiments do, and was off by 0.38 eV on average (76% of their mean size, or 3.7 decades in a rate at 250 °C), and rev-vdW-DF2 by 0.30 eV (59%). A second check judged r²SCAN+rVV10's mean errors by pass marks that we fixed beforehand. Its measurements are mostly of small molecules, and its desorptions mostly of weakly bound ones, near 200 K. The 55 free-energy barriers to desorption from metals were 22% off, mostly too high, which passes, but is no better than guessing one value for all (rev-vdW-DF2 was 30% off, mostly too low, and misses). Without Au and Ag r²SCAN+rVV10's error is 32%, which would miss. The 31 on bare oxides and graphite were 18% off, which passes (rev-vdW-DF2 was 29% off, and misses). The 20 prefactors of desorption were 1.5 decades off, mostly too high, which only just passes, but is no better than guessing one value for all. The 16 free-energy barriers to a first reaction on metals were 26% off, mostly too low, which misses (rev-vdW-DF2 was 26% off, mostly too low, and misses). The 14 free-energy barriers to a layer's decomposition on metals were 51% off, mostly too high, which misses, and is no better than guessing one value for all (rev-vdW-DF2 was 50% off, and misses). The worst was four times too high, in a perfect layer that left its fragments no free site, and 3 more layers gave no value. The 10 chances that a precursor reacts at a collision were 4.2 decades off, too high in 8, which misses, and is no better than guessing one value for all (rev-vdW-DF2 was 4.0 decades off, too high in 8, and misses). About half of those references are our estimates from the dose that saturates a face, whereas the calculation is for its best site. The 12 chances that H₂ or CH₄ reacts at a collision with a metal were 1.6 decades off, too high in 12, which passes (rev-vdW-DF2 was 1.0 decades off, too high in 10, and passes). The 43 full layers' densities were 27% off, which misses. On metals the outcome was right for 42 of 43 molecules that react on heating, and 18 of 27 that leave whole, which misses. Another 5 of its slowest cases hadn't ended. No rate was checked for a precursor of Mo, Ru or Hf, on a native oxide, or for any precursor on a layer. The Ta₂O₅ slab isn't in its lowest form. The values here count from the slab as it was prepared, unless they say otherwise.", "definitions": "Energies are electronic ones, in eV, with no zero-point term. A binding energy, a top and a reaction energy count from the surface and the molecule apart, and are negative where they lie lower. A reaction's top is its highest saddle, or what stands in for one, and its products may lie higher still. Its barrier is that top above the whole molecule's bound state, as it's given. No barrier was searched between that state and the gas or a path's start, so the desorption barrier is taken as the binding's size. A reaction's values are those of the site where its path was followed, and its product may lie lower at another. A table of the fastest reaction's rates takes each method's own fastest at each temperature. Where an earlier saddle is given, though, it does lie between the gas and the bound state, and the top is the highest after it. But on a layer each reaction's way in from the gas was followed too, and gives the top where it's the harder step. A layer's loss counts from the intact layer, with any co-reactant apart. It's that of one of the better-held molecules, so a weaker one may go sooner, and the last ones later. A method that has no value for it is given r²SCAN+rVV10's in the fates. Those and the uptakes are a freshly dosed layer's, before any co-reactant. A star marks what is bound to the surface, and ·H a molecule or ligand that has taken up a hydrogen.", "rates": {"about": "Rates are by transition-state theory, from each named method's energies on r²SCAN+rVV10's structures, with a value for each temperature. The spread is the range of the methods' logarithms. rev-vdW-DF2 and optB88-vdW are close kin, so their agreement shows little. Gases are ideal, with their translation, rigid rotation, symmetry number and spin. Calculated vibrations are r²SCAN+rVV10's harmonic ones, of the whole molecule and of the surface's light atoms that it engages. A small imaginary one counts as real, and any under 50 cm⁻¹ is raised to that. Vibrations from the clean face are r²SCAN+rVV10's harmonic ones for the same sort of state without the inhibitor, so they leave out any entropy that crowding takes. Estimated vibrations come from a rule of ours, which turns a gas's rigid motions into soft vibrations and is fitted to calculated ones, so their prefactors are only typical ones. On 919 calculated states, most of them outside that fit, it misses the free energy's thermal part by 12% on average (about 13-fold in a rate at 280 °C), and by far more with bulky ligands, so it's shifted to match a like calculated state where there is one. Every site is taken to cover 0.2 nm², to match the calculated one, to ignore its neighbours and to trap each molecule that strikes it while it's empty. Desorption follows from that by detailed balance. Where an earlier saddle lies between the gas and the bound molecule, desorption has to cross that too. “At once” marks a constant over kT/h, about 10¹³ s⁻¹, where this theory fails and no spread is given. A reaction's rate is how fast an unreacted site is converted for good, if that were its only reaction. A product can fall back until its by-product leaves, or until a further step uses it up, which is assumed to take a second. Only the time that a site spends unreacted is counted, so a rate can exceed that step's. A reaction with no barrier, whose product lies below the bound molecule, is taken straight from the gas, with no wait as that molecule, so its rate is an upper limit. A layer's group that leaves as a molecule counts as lost only once it's in the gas. An H atom that splits off an arriving molecule on a metal is assumed not to return. The rate includes the wait for a molecule, so it can't exceed the collisions, and methods that all reach that limit may still differ on the barrier. Tunnelling, other conformers and a weakly bound molecule's free gliding are left out, so the spread isn't the whole error. These are single steps on an ideal face, and not rates of growth.", "celsius": [250, 400, 550], "pressures_Pa": {"precursor": 10, "inhibitor": 100, "co-reactant": 100}}, "surfaces": {"Mo(110)": {"is": "bare Mo(110)", "work_function_eV": {"r²SCAN+rVV10": 4.74}}, "Ta₂O₅": {"is": "amorphous Ta₂O₅ with 4.7 OH per nm²", "note": "This is one patch of 1.3 nm² of one glass, whose sites differ from each other and from other patches'.", "slab's_band_edges_from_the_vacuum_eV": {"r²SCAN+rVV10": {"highest_filled": -6.63, "lowest_empty": -2.87}, "HSE06-D3(BJ)": {"highest_filled": -7.41, "lowest_empty": -2.54}}}}, "precursor_on_the_clean_surfaces": {"Mo(110)": {"cell": "1.12 nm², 64 atoms before the gas, 3×3 k-points and 540 eV", "doubts": ["Some of these results are doubtful; see the notes after them."], "whole_molecule": {"held_by": "4 bonds between its Mo and the face's Mo, 4 bonds between its O and the face's Mo and 5 bonds between its Cl and the face's Mo", "shortest_distances_Å": {"its Mo to the face's Mo": 2.39, "its O to the face's Mo": 1.91, "its Cl to the face's Mo": 2.51}, "its_most_stretched_bond": "Mo–Cl, by 27%", "bader_charge_of_the_bound_molecule_e": -2.42, "binding_energy_eV": {"r²SCAN+rVV10": -5.06, "rev-vdW-DF2": -4.54, "optB88-vdW": -4.52, "spread": "0.54 eV (11%)"}, "vibrations": "calculated"}, "fastest_reaction_by_r²SCAN+rVV10_at_400_C": {"equation": "MoO₂Cl₂ → MoO₂Cl* + Cl*", "doubts": ["Some of these results are doubtful; see the notes after them."], "sort": "scission of its Mo–Cl bond", "bader_charge_of_the_gas's_atoms_at_its_end_e": -2.71, "vibrations": "calculated", "notes_on_the_results": {"doubts": ["No barrier was found on the path to its product, so its rate is an upper limit.", "Its reaction energy is that of a lower form of the product, to which no way was calculated."]}}, "other_reactions": [{"equation": "MoO₂Cl₂ → MoOCl* + O* + Cl*, in which further bonds part too", "doubts": ["Some of these results are doubtful; see the notes after them."], "notes_on_the_results": {"doubts": ["Another proposed path, which might be lower, came to nothing in DFT.", "One of its bonds parts where no saddle was located, so its saddle is that of another stage.", "Bonds other than its own changed too, and the energies include that."]}}], "notes_on_the_results": {"doubts": ["The bound molecule has a bond far longer than in the gas (Mo–Cl, by 27%), so it's only loosely called whole.", "The single point of the bound molecule has a force of 0.18 eV/Å, where the run that made its structure had 0.02. That run had no spin, and the single point has moments."]}}}, "inhibitor_on_the_clean_surfaces": {"Mo(110)": {"cell": "1.12 nm², 64 atoms before the gas, 3×3 k-points and 540 eV", "whole_molecule": {"held_by": "2 bonds between its O and the face's Mo and 6 bonds between its C and the face's Mo", "shortest_distances_Å": {"its O to the face's Mo": 2.04, "its C to the face's Mo": 2.22}, "its_most_stretched_bond": "C–O, by 10%", "bader_charge_of_the_bound_molecule_e": -1.25, "binding_energy_eV": {"r²SCAN+rVV10": -2.92, "rev-vdW-DF2": -2.55, "optB88-vdW": -2.43, "spread": "0.49 eV (17%)"}, "vibrations": "calculated", "desorption": {"log10_prefactor_per_second_at_400_C": 20.0, "log10_rate_constant_per_second": {"r²SCAN+rVV10": [-8.1, -1.8, 2.1], "rev-vdW-DF2": [-4.5, 1.0, 4.4], "optB88-vdW": [-3.3, 1.9, 5.2], "spread": [4.8, 3.7, 3.1]}}}, "fastest_reaction_by_r²SCAN+rVV10_at_400_C": {"equation": "Hacac → C₅H₇O₂* + H*, by C–H scission", "doubts": ["Some of these results are doubtful; see the notes after them."], "sort": "scission of one of its C–H bonds", "lengths_at_its_top_Å": {"C–H, parting": 1.49}, "bader_charge_of_the_gas's_atoms_at_its_end_e": -1.76, "reaction_energy_eV": {"r²SCAN+rVV10": -3.53, "rev-vdW-DF2": -3.11, "optB88-vdW": -3.0, "spread": "0.53 eV (15%)"}, "vibrations": "calculated", "log10_prefactor_per_second_at_400_C": 13.3, "notes_on_the_results": {"doubts": ["Its reaction energy is that of a lower form of the product, to which no way was calculated."]}}, "other_reactions": [{"equation": "Hacac → acac* + H*, by O–H scission", "r²SCAN+rVV10": {"reaction_energy_eV": -3.8}}]}, "Ta₂O₅": {"cell": "1.27 nm², 102 atoms before the gas, 1×1 k-points and 540 eV", "whole_molecule": {"held_by": "2 hydrogen bonds between its O and the face's H", "shortest_distances_Å": {"its O to the face's H": 1.72}, "bader_charge_of_the_bound_molecule_e": 0.07, "binding_energy_eV": {"r²SCAN+rVV10": -1.36, "rev-vdW-DF2": -1.17, "optB88-vdW": -1.46, "HSE06-D3(BJ)": -1.46, "ωB97M-V": -1.44, "spread": "0.29 eV (21%)"}, "vibrations": "calculated", "desorption": {"log10_prefactor_per_second_at_400_C": 18.8, "log10_rate_constant_per_second": {"r²SCAN+rVV10": [6.9, 9.5, 11.2], "rev-vdW-DF2": [8.7, 11.0, 12.4], "optB88-vdW": [6.0, 8.8, 10.6], "HSE06-D3(BJ)": [5.9, 8.8, 10.6], "ωB97M-V": [6.1, 8.9, 10.7], "spread": [2.8, 2.2, 1.8]}}}, "fastest_reaction_by_r²SCAN+rVV10_at_400_C": {"equation": "OH* + Hacac → acac* + H₂O", "sort": "condensation of its O–H with the face's O–H group", "lengths_at_its_top_Å": {"O–H, parting": 1.16, "H–O, forming": 1.25, "Ta–O, forming": 2.04}, "desorption_barrier_of_the_by_product_eV": {"r²SCAN+rVV10": 0.25, "rev-vdW-DF2": 0.18, "optB88-vdW": 0.23, "HSE06-D3(BJ)": 0.22, "ωB97M-V": 0.19, "spread": "0.07 eV (28%)"}, "vibrations": "calculated", "log10_prefactor_per_second_at_400_C": 12.8}, "other_reactions": [{"equation": "Hacac → acac* + H*, by O–H scission", "doubts": ["Some of these results are doubtful; see the notes after them."], "r²SCAN+rVV10": {"reaction_energy_eV": -1.16}, "notes_on_the_results": {"doubts": ["At 400 °C its product mostly falls back.", "Its product is only a shoulder just past the saddle, and no settled form of it was found."]}}]}}, "inhibitor_layers": {"Mo(110)": {"form": "a layer of C₅H₇O₂ from Hacac, held by C–Mo and O–Mo bonds (Hacac → C₅H₇O₂* + ½ H₂)", "height_Å": 4.3, "bonds_to_the_face": {"C–Mo": {"for_each_molecule": 4.0, "mean_Å": 2.37}, "O–Mo": {"for_each_molecule": 4.6, "mean_Å": 2.19}}, "share_of_the_face_hidden_from_above": 0.97, "widest_opening_from_above_Å": 0.9, "widest_opening_with_one_missing_Å": 2.8, "energy_of_adding_the_first_eV": {"r²SCAN+rVV10": -3.29, "rev-vdW-DF2": -3.01, "optB88-vdW": -2.99, "spread": "0.30 eV (9%)"}, "loss_by_H₂": {"equation": "C₅H₇O₂* + H₂ → Hacac + H*", "doubts": ["Some of these results are doubtful; see the notes after them."], "reaction_energy_with_the_by_product_in_the_gas_eV": {"r²SCAN+rVV10": 1.3, "rev-vdW-DF2": 1.06, "optB88-vdW": 1.21, "spread": "0.24 eV (18%)"}, "vibrations": "calculated", "log10_rate_per_molecule_per_second": {"rev-vdW-DF2": [-3.8, -2.2, -1.1], "optB88-vdW": [-4.4, -2.6]}, "notes_on_the_results": {"doubts": ["The layer is crowded, in that its weakest molecule gains 2.1 eV less than a lone one in r²SCAN+rVV10. Any one molecule's loss can relieve that, so a fast loss may only thin the layer."]}}}, "Ta₂O₅": {"height_Å": 3.5, "bonds_to_the_face": {"O–Ta": {"for_each_molecule": 1.8, "mean_Å": 2.12}}, "hydrogen_bonds": {"the face's O–H to its O": {"for_each_molecule": 0.5, "mean_Å": 1.73}}, "share_of_the_face_hidden_from_above": 0.85, "widest_opening_with_one_missing_Å": 5.3, "face's_protons_left_in_the_cell": {"O–H": 2}, "energy_of_adding_the_first_eV": {"r²SCAN+rVV10": -0.86, "rev-vdW-DF2": -0.75, "optB88-vdW": -0.95, "HSE06-D3(BJ)": -0.87, "ωB97M-V": -0.95, "spread": "0.20 eV (23%)"}, "loss_by_heat": {"equation": "C₅H₇O₂* + H* → Hacac", "doubts": ["The step C₅H₇O₂* + H* → Hacac uses up a cell's 2 remaining acidic H, so by itself it can take at most 2 of its 4 molecules, and only thins the layer.", "Some of these results are doubtful; see the notes after them."], "vibrations": "calculated", "log10_rate_per_molecule_per_second": {"r²SCAN+rVV10": [2.2, 4.8, 6.5], "rev-vdW-DF2": [3.0, 5.4, 6.9], "optB88-vdW": [2.2, 4.8, 6.5], "HSE06-D3(BJ)": [2.7, 5.2, 6.8], "ωB97M-V": [0.5, 3.4, 5.2], "spread": [2.5, 2.0, 1.7]}, "notes_on_the_results": {"doubts": ["A stretch of its way has no located saddle, and a higher one may lie there.", "The layer is crowded, in that its weakest molecule gains 1.1 eV less than a lone one in r²SCAN+rVV10. Any one molecule's loss can relieve that, so a fast loss may only thin the layer."]}}, "loss_by_H₂": {"equation": "C₅H₇O₂* + H₂ → Hacac + H*", "doubts": ["Some of these results are doubtful; see the notes after them."], "note": "In r²SCAN+rVV10 its top is crossed far faster than this, and the rate is set by the escape of what leaves.", "reaction_energy_with_the_by_product_adsorbed_eV": {"r²SCAN+rVV10": 1.01, "rev-vdW-DF2": 1.09, "optB88-vdW": 1.15, "HSE06-D3(BJ)": 0.94, "ωB97M-V": 1.12, "spread": "0.21 eV (21%)"}, "vibrations": "calculated", "log10_rate_per_molecule_per_second": {"r²SCAN+rVV10": [-11.3, -6.6, -3.7], "rev-vdW-DF2": [-8.9, -5.1, -3.3], "optB88-vdW": [-12.6, -7.6, -4.6], "HSE06-D3(BJ)": [-9.6, -5.3, -2.9], "ωB97M-V": [-11.9, -7.1, -4.3], "spread": [3.7, 2.5, 1.7]}, "notes_on_the_results": {"doubts": ["The layer is crowded, in that its weakest molecule gains 1.1 eV less than a lone one in r²SCAN+rVV10. Any one molecule's loss can relieve that, so a fast loss may only thin the layer."]}}, "notes_on_the_results": {"doubts": ["At 200 °C, with the inhibitor at 100 Pa and what it gives off at 0.1 Pa, this layer's free energy is up to 0.3 eV a cell above that of a layer of 3 molecules, by r²SCAN+rVV10 and a lone molecule's thermal terms. So it would fill only with more of the inhibitor, or less of that gas."]}}}, "precursor_on_a_full_layer": {"Mo(110)": {"cell": "1.54 nm², with 158 atoms in the slab and its layer, 2×2 k-points and a cutoff of 540 eV", "doubts": ["Some of these results are doubtful; see the notes after them."], "whole_molecule": {"held_by": "the charge that it has traded with the surface, with no bond or hydrogen bond, going by distances", "shortest_distances_Å": {"its O to an inhibitor's H": 2.43}, "height_of_its_Mo_above_the_undisturbed_layer's_highest_heavy_atom_Å": 2.1, "bader_charge_of_the_bound_molecule_e": -0.5, "binding_energy_eV": {"r²SCAN+rVV10": -0.79, "rev-vdW-DF2": -0.66, "optB88-vdW": -0.83, "spread": "0.17 eV (22%)"}, "vibrations": "estimated", "desorption": {"log10_prefactor_per_second_at_400_C": 16.4, "log10_rate_constant_per_second": {"r²SCAN+rVV10": [10.1, 11.6, 12.4], "rev-vdW-DF2": [11.4, 12.6, "at once"], "optB88-vdW": [9.8, 11.3, 12.2], "spread": [1.6, 1.3, null]}}}, "other_reactions": [{"equation": "MoO₂Cl₂ → MoO₂Cl* + Cl*", "doubts": ["Some of these results are doubtful; see the notes after them."], "notes_on_the_results": {"doubts": ["At 400 °C its product mostly falls back.", "Its saddle wasn't followed down to the reactants and the products."]}}, {"equation": "[C₅H₇O₂]* + MoO₂Cl₂ → Cl* + [C₅H₇O₂]MoO₂Cl*, where the inhibitor's group is in square brackets", "doubts": ["Some of these results are doubtful; see the notes after them."], "notes_on_the_results": {"doubts": ["At 400 °C its product mostly falls back.", "Its saddle wasn't followed down to the reactants and the products."]}}], "notes_on_the_results": {"doubts": ["The bound precursor is partly or wholly an ion, with no bond to the face or the layer. Such ions repel, so this binding holds only for about one to a cell, and doesn't show that they would fill the sites. No hybrid checked that transfer of charge, which semilocal functionals tend to overstate."]}}}, "precursor_on_a_layer_with_one_molecule_missing": {"Mo(110)": {"cell": "1.54 nm², with 144 atoms in the slab and its layer, 2×2 k-points and a cutoff of 540 eV", "not_searched": ["No further reaction was searched, since in the learned potential the precursor reacts freely with the face itself."], "whole_molecule": {"held_by": "bonding of its Mo to the face's Mo, bonding of its O to the face's Mo and bonding of its Mo to an inhibitor's O", "shortest_distances_Å": {"its O to the face's Mo": 2.06, "its Mo to the face's Mo": 2.64}, "height_of_its_Mo_above_the_undisturbed_layer's_highest_heavy_atom_Å": -0.7, "bader_charge_of_the_bound_molecule_e": -1.47, "binding_energy_eV": {"r²SCAN+rVV10": -3.3, "rev-vdW-DF2": -2.8, "optB88-vdW": -2.94, "spread": "0.50 eV (15%)"}, "vibrations": "estimated", "desorption": {"log10_prefactor_per_second_at_400_C": 18.2, "log10_rate_constant_per_second": {"r²SCAN+rVV10": [-12.5, -5.7, -1.3], "rev-vdW-DF2": [-7.8, -2.0, 1.7], "optB88-vdW": [-9.1, -3.0, 0.9], "spread": [4.7, 3.7, 3.0]}}}, "fastest_reaction_by_r²SCAN+rVV10_at_400_C": {"equation": "MoO₂Cl₂ → its products* (Mo–Cl parted)", "doubts": ["Some of these results are doubtful; see the notes after them."], "sort": "the reaction of a pose as DFT relaxed it", "vibrations": "estimated", "notes_on_the_results": {"doubts": ["No barrier was found on the path to its product. By r²SCAN+rVV10 at 400 °C its product mostly falls back, so its rate rests on the assumed further step, and would be higher if that is quicker.", "That nothing hinders its way from the gas is the learned potential's finding alone."]}}}}, "run_times": {"about": "Measured hours of all the calculations that this pair draws on, most of which other records share. A card is a GPU.", "programs": ["dft", "dft", "PET-MAD-S 1.6.0", "simple-dftd3 1.7"], "r²SCAN+rVV10": {"core_hours": 1438.69}, "rev-vdW-DF2": {"core_hours": 149.62}, "optB88-vdW": {"core_hours": 162.79}, "HSE06-D3(BJ)": {"core_hours": 14.65, "card_hours": 0.28}, "ωB97M-V": {"core_hours": 37.12, "card_hours": 0.56}, "searches, and other runs": {"core_hours": 664.78, "card_hours": 0.37}}}